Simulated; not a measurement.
{"formula": "Sc2NiIr", "space_group": "Fm-3m", "property": "optical response and colour of a metal", "method": {"name": "r²SCAN", "program": "dft", "known_error": "In our tests on 21 metals, its reflectance near 633 nm missed the measured one by 4 percentage points in the median, but by 19 to 28 in copper, TiN and AuAl₂, and in an earlier test by 38 in VN."}, "notes": ["The spectrum is that of independent particles, without local fields or spin–orbit coupling. The free electrons' damping isn't calculated, but taken as 0.1 eV. The transitions between bands are smeared by 0.1 eV, and their lifetimes, which would smooth peaks and dips, are left out.", "A reflectance is a flat surface's at normal incidence, and the colour is that of its mirror reflection in daylight. They and ε are means over polarisations. The film is free-standing and has that mean ε, and the sunlight is AM1.5G. The sphere is far smaller than the wavelength, and a value for a range is a mean over photon energy. The dip is the lowest clear local minimum from 390 to 750 nm, and its place is only rough.", "The lowest plasmon is taken as the first energy at which ε₁ rises through zero with an ε₂ under 2, or under 5 if that zero is sharp. The strongest peak of energy loss can lie far higher. Over 8 eV ε₁ often grazes zero, so the plasmon can be many eV wide, and another zero could have counted. Its energy hasn't been tested against measurement."], "values": {"unscreened_plasma_energy_of_free_electrons_eV": 5.6, "lowest_plasmon_eV": 13.02, "interband_onset_eV": null, "reflectance_percent": {"450 nm": 32, "550 nm": 34, "633 nm": 51, "650 nm": 53}, "permittivity_at_633_nm": {"ε1": -3.6, "ε2": 8.6}, "dip_in_reflectance": {"wavelength_nm": 520, "reflectance_percent": 30}, "interband_ε2": {"0.5 eV": 32, "0.75 eV": 51, "1 eV": 34, "1.25 eV": 20, "1.5 eV": 12, "2 eV": 8.0, "3 eV": 8.0, "5 eV": 13}, "plasmonic_quality_−ε1/ε2_at_633_nm": 0.41, "colour_CIELAB": {"L*": 68, "a*": 13, "b*": 8, "C*": 15}, "sunlight_absorbed_by_an_opaque_piece_percent": 42, "daylight_through_a_10_nm_film_percent": 50, "absorption_of_a_small_sphere_in_water_um2_per_um3": {"400 to 700 nm": 20, "700 to 1350 nm": 6.5}, "mean_interband_ε2_from_800_to_2500_nm": 31}, "structure": {"cell": {"a": 6.371}, "sites": [["Sc", "8c", 0.25, 0.25, 0.25], ["Ni", "4a", 0, 0, 0], ["Ir", "4b", 0.5, 0.5, 0.5]], "relaxed_in": "r²SCAN", "starting_structure": "a calculated one from the Materials Project"}, "ground_state": {"method": "r²SCAN", "program": "dft", "energy_above_hull_meV_per_atom": 0, "magnetic_order": "none"}, "notes_on_the_results": {"notes": ["The mean ε₁ first rises through zero at 2.23 eV, but with an ε₂ of 6.9 that is too damped to count as a plasmon. The lowest zero that is sharp, or has little loss, is the plasmon at 13.02 eV.", "Up to 8 eV, the mean ε₂ of the transitions between bands has local peaks of 55 at 0.8 eV and 17 at 4.0 eV. It is already over 1 at 0.3 eV, the lowest energy that is looked at, so no onset is given. A clear window, in which it stays under 1 just above the plasmon, is looked for only where the plasmon lies under 5 eV.", "Between 0.5 and 5 eV, a small sphere of it in water absorbs with its most prominent peak at 2.16 eV, where its cross-section for each volume is 28 μm² per μm³ and ε is −0.97 + 7.3i. By 5 eV that cross-section has risen further, to 41. The sphere's plasmon needs ε₁ near −3.5 and a small ε₂."]}, "run_times": {"this_property": ["r²SCAN single point with independent-particle optics (4 atoms, 1,024 k-points, 41 empty bands, k·p interpolation between the k-points): 1.7 min on 4 vCPUs (AMD EPYC)."]}}